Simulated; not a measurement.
{"formula": "Ag2Al2Se3S", "space_group": "C2", "property": "point defect", "of": {"defect": "Se on Al's site"}, "method": {"name": "HSE06 supercell at one k-point, with the atoms held where r²SCAN left them after a search in PBEsol, and corrected for its size", "program": "VASP 6.6.1, with our DFT code for the band gap and the permittivities, and pydefect 0.10.1 for the correction", "known_error": "This sort of defect wasn't checked systematically, but donors' levels deeper than 0.1 eV were 0.3 eV from measured ones on average, and anion vacancies' 0.5 eV."}, "notes": ["Charges from +3 to −3 were calculated, in a supercell of 48 atoms whose images lie 10.9 Å apart. There, at one mean-value k-point, away from Γ, VASP relaxed 29 defect structures with PBEsol, and then, with r²SCAN, the best at each charge that the defect held. A relaxation stops, often at its first step in the second functional, once it is predicted to gain under 4 meV more in the first or 8 meV in the second, and that gain is counted. One that runs out of steps may have up to 50 meV left. The size correction (after Kumagai and Oba) uses a static permittivity of 8.0 to 8.5 by axis.", "VASP then ran HSE06 on six of the defect's structures and on the perfect cell, with the atoms held. Those are the states that were stable in r²SCAN or might become so, and the hybrid hasn't tested any other charge. The valence-band top is the perfect cell's highest level, moved by r²SCAN's step from its k-point to the true top, and the gap of 2.5 eV is HSE06's by our DFT code.", "Only the nearest neighbours are listed, so longer bonds may be left out.", "The remaining notes are on the crystal's structure and ground state.", "r²SCAN puts Cu's and Ag's filled d levels too high, so such a compound's gap is typically 0.6 to 1.1 eV too narrow, and can close."], "caution": "Some of these results are doubtful; see the notes after them.", "structure": {"cell": {"a": 12.223, "b": 5.982, "c": 5.883, "beta": 118.28}, "sites": [["Ag", "4c", 0.1158, 0, 0.8415], ["Al", "4c", 0.1233, 0.489, 0.3775], ["Se", "2a", 0, 0.7069, 0], ["Se", "4c", 0.2539, 0.7348, 0.7204], ["S", "2b", 0, 0.296, 0.5]], "relaxed_in": "r²SCAN", "starting_structure": "a calculated one from the Open Quantum Materials Database"}, "values": {"host_band_gap_eV": 2.5, "stable_charges": [1, 0, -1, -3], "further_charges_may_be_stable": true, "transition_levels": [{"charges": "+1/0", "above_valence_band_eV": 0.76, "below_conduction_band_eV": 1.74}, {"charges": "0/-1", "above_valence_band_eV": 1.18, "below_conduction_band_eV": 1.32}, {"charges": "-1/-3", "above_valence_band_eV": 2.35, "below_conduction_band_eV": 0.15}]}, "ground_state": {"method": "r²SCAN", "program": "our DFT code", "energy_above_hull_meV_per_atom": 3, "magnetic_order": "none"}, "notes_on_the_results": {"notes": ["As the Fermi level rises through the gap, the defect's charge goes from +1 to 0, then −1, then −3. (+1/0) lies 0.76 eV above the valence-band top and 1.74 eV below the conduction-band bottom. (0/−1) lies 1.18 eV above the valence-band top and 1.32 eV below the conduction-band bottom. (−1/−3) lies 2.35 eV above the valence-band top and 0.15 eV below the conduction-band bottom. It takes more than one electron at once, but there the charge −2 lies 0.03 eV higher, so near that a negative U isn't shown.", "Counting from the valence-band top, the study from r²SCAN's energies, in the same gap, has (+1/0) at 0.80 eV; (0/−1) at 1.28 eV; (−1/−2) at 2.28 eV; (−2/−3) at 2.38 eV.", "At a charge of +1, it has 1 S at 2.47 Å and 3 Se at 2.57 to 2.59 Å, where Al had 1 S at 2.27 Å and 3 Se at 2.39 Å. At a charge of 0, with one unpaired electron and 76% of the atoms' spin on two Se, it has 2 Se at 2.50 to 2.58 Å and 1 S at 2.51 Å, where Al had 1 S at 2.27 Å and 3 Se at 2.39 Å (of which 1 Se is now 3.07 Å away), and lies 0.7 Å off the site. At a charge of −1, it has 3 Se at 2.52 to 2.62 Å, where Al had 1 S at 2.27 Å and 3 Se at 2.39 Å (of which 1 S is now 3.31 Å away), and lies 1.0 Å off the site. At a charge of −3, it has 1 Al at 2.35 Å and 1 Se at 2.42 Å, where Al had 1 S at 2.27 Å and 3 Se at 2.39 Å (of which 2 Se are now 3.39 to 3.51 Å away and 1 S is now 2.98 Å away), and lies 1.8 Å off the site, and one Se atom has moved 1.2 Å away from the defect's site.", "That near the conduction-band bottom, and at so high a charge, (−1/−3) may not lie in the gap at all, given the error of the correction for the cell's size.", "HSE06 often makes so wide a gap too narrow, by a few tenths of an eV or, in the widest, by over 2 eV, so levels may lie further from one edge or both than is given, and one just inside the true gap may be missed."]}, "run_times": {"this_property": ["Our DFT code, r²SCAN single point (8 atoms, 60 k-points): 11 s on 4 vCPUs (AMD EPYC).", "Our DFT code, HSE06 single point with band energies (8 atoms, 60 k-points, bands at 3 k-points): 76 s on 16 vCPUs (AMD EPYC).", "Our DFT code, r²SCAN single point with band energies (8 atoms, 5×5×5 k-mesh, bands at 4 k-points): 15 s on 4 vCPUs (AMD EPYC).", "Our DFT code, r²SCAN DFPT Γ-point phonons, permittivity and Born charges with their ground state (8 atoms, 75 k-points, further k-points of its own for the field's response): 47 s on 16 vCPUs (AMD EPYC).", "pydefect, finite-size charge corrections, 42 runs: 2 to 4 s each on 4 vCPUs (AMD EPYC), summing to 2.0 min.", "Its runs, timed or not, include those on the perfect crystal, and the semilocal search for the defect's structures."]}}